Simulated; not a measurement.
{"formula": "SrFeCr2O8", "space_group": "C2/m", "property": "band gap and magnetic moments under pressure", "method": {"name": "r²SCAN+U (U = 2.5 eV on Fe and 1 eV on Cr), from cells of slightly less and more volume with the shape and atoms relaxed, at 0 K", "program": "dft", "known_error": "In our tests of r²SCAN on nine mostly stiff crystals without moments, the gap's dE/d ln V was on average 1.0 eV from the measured one and its dE/dP 7 meV per GPa, though a soft crystal's error per GPa can be many times that, and those tests say nothing of a magnet's slopes."}, "notes": ["The remaining notes are on the crystal's structure and ground state.", "In our tests on oxides, the gap in r²SCAN with a U missed measured ones by 0.5 eV on average, and was about as often too wide as too narrow.", "r²SCAN+U can choose the wrong magnetic order, or give one to a crystal that really has none.", "With a U, an order of the d orbitals can distort a crystal far more than it really does."], "caution": "The crystal's structure or ground state is in some doubt; see the notes after the results.", "values": {"gap_slope_with_pressure_meV_per_GPa": -39.8, "gap_slope_with_log_volume_eV": 2.73, "least_direct_gap_slope_with_log_volume_eV": 2.24, "log_moment_slope_with_log_volume": -0.15, "hydrostatic_bulk_modulus_GPa": 68.6}, "structure": {"cell": {"a": 9.466, "b": 5.416, "c": 6.837, "beta": 91.35}, "sites": [["Sr", "2a", 0, 0, 0], ["Fe", "2c", 0, 0, 0.5], ["Cr", "4i", 0.3305, 0, 0.7696], ["O", "4i", 0.1614, 0, 0.699], ["O", "4i", 0.3387, 0, 0.0063], ["O", "8j", 0.0891, 0.2508, 0.3081]], "relaxed_in": "r²SCAN+U (U = 2.5 eV on Fe and 1 eV on Cr)", "starting_structure": "a calculated one from the Alexandria database"}, "ground_state": {"method": "r²SCAN+U", "program": "dft", "energy_above_hull_meV_per_atom": 74, "band_gap_eV": 0.88, "magnetic_order": "ferromagnetic", "kind_of_order_is_decided_in_this_method": false}, "notes_on_the_results": {"notes": ["With 2% less and more volume (steps of 0.02 in ln V), and the shape and atoms relaxed, in the same magnetic order, the pressure changes by +1.44 and −1.30 GPa, which is a bulk modulus of 68.6 GPa. Each 1% of volume changes a by 0.17%, b by 0.29% and c by 0.54%, and the angles too.", "The r²SCAN+U gap changes by −53 meV when squeezed and by +56 meV when stretched, so dE/d ln V is 2.73 eV and dE/dP is −39.8 meV per GPa.", "The least direct gap changes by −43 meV when squeezed and by +47 meV when stretched, so its dE/d ln V is 2.24 eV and its dE/dP is −32.6 meV per GPa.", "The integral of the spin density's size, which is 0.35 μB per atom, changes by +0.31% when squeezed and by −0.29% when stretched, so d ln m/d ln V is −0.15. The net moment doesn't change.", "The remaining notes are on the crystal's structure and ground state.", "The crystal's relaxation began in space group P-3m1 with 12 atoms in the primitive cell, and didn't keep that symmetry.", "The magnetic order is undecided, since an order that lay near or below parallel spins in rougher runs has no final run on this structure."]}, "run_times": {"this_property": ["r²SCAN+U relaxation in a fixed cell, 11 runs (24 atoms, 112 k-points, spin-polarised): from 60 s (2 steps) to 3.4 min (6 steps) on 16 vCPUs (AMD EPYC), summing to 27 min.", "r²SCAN+U single point, 3 runs (12 atoms, spin-polarised): from 17 s (245 k-points) to 40 s (252 k-points) on 16 vCPUs (AMD EPYC), summing to 86 s.", "r²SCAN+U single point with band energies, 3 runs (12 atoms, bands at 94 k-points, spin-polarised): from 24 s (245 k-points) to 40 s (252 k-points) on 16 vCPUs (AMD EPYC), summing to 94 s.", "Together these used 7.9 vCPU-hours."]}}